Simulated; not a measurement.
{"material": "amorphous Si₆₉P₂₁Al₁₀ oxide", "nominal_atomic_percent": {"Al": 3.27, "O": 67.27, "P": 6.87, "Si": 22.59}, "how_its_cells_were_made": "The learned potential PET-MAD-S 1.6 cooled 6 melts of about 99 atoms (starting temperature 4100 to 4500 K) at 89 to 99 K/ps, with its pressure corrected to DFT's, to 45% of their starting temperature, and then to 300 K in a few ps. VASP, in r²SCAN+rVV10 without spin, then relaxed each glass's atoms and volume at 0 K. Springs kept the hot anions from pairing. So fast a quench leaves more disorder than a real glass has, and the composition may really crystallise or unmix.", "cells": 6, "density": {"method": "The volume that VASP's r²SCAN+rVV10 gave after the learned potential's quench.", "known_error": "It was 4% from the measured density (root mean square) in 45 oxide glasses and dense films.", "g_per_cm3": 2.33}, "thermal_conductivity": {"method": "Calculated by the harmonic theory of Allen and Feldman, in r²SCAN+rVV10 without spin, by our plane-wave PAW DFT code. That relaxed each cell's atoms again at its volume, to 0.003 eV/Å, and found its force constants by perturbation theory, at 500 eV and Γ. They were interpolated to 4×4×4 wavevectors, with the long-ranged forces of the Born charges. A mode's diffusivity sums its couplings to the others by the heat flux, and we gave that sum's delta function a Gaussian's standard deviation of 1.5 to 1.6 meV, which is four spacings of the lower half of the modes. The modes have Bose–Einstein statistics, and the structure is frozen at every temperature. Anharmonicity, the long free paths of sound waves, any electrons' heat and a film's interfaces are left out.", "known_error": "It usually reads low, and it failed its check on films. For about 55 bulk oxide glasses at room temperature, it gave a median 0.8 of the measured value, and 0.65 to 1.1 for eight in ten. About a quarter of those were measured as diffusivities, which we multiplied by our own heat capacities. For 19 oxide and nitride films the median was 0.8 too, but that range was 0.5 to 1.6, and it predicted the changes between one laboratory's films no better than assuming none. In–Zn and In–Ga–Zn oxides read 0.45 to 0.75, and no oxide of Hf or Zr could be checked. Other temperatures are nearly unchecked, and the cold values can be much lower still, as Si₃N₄'s was at 100 K.", "numerical_tests": "In tests on three to fourteen oxide cells each, other k-points, a higher cutoff or HSE06 moved the value at 300 K by under 2%. Twice the atoms moved Al₂O₃'s by 2%, and SiO₂'s by −1 ± 8%. VASP's force constants, with our own sum, agreed within 3% in two cells.", "cautions": ["Some of these results are doubtful; see the notes after them."], "at_300_k_w_per_m_k": 0.901, "its_standard_error_over_the_cells": 0.02, "by_cell_at_300_k_w_per_m_k": {"1": 0.935, "2": 0.833, "3": 0.932, "4": 0.938, "5": 0.892, "6": 0.874}, "thermal_diffusivity_at_300_k_mm2_per_s": 0.525, "by_temperature_w_per_m_k": {"100 K": 0.452, "150 K": 0.626, "200 K": 0.747, "250 K": 0.835, "300 K": 0.901, "400 K": 0.993, "500 K": 1.05, "600 K": 1.09}, "notes_on_the_results": {"cautions": ["In cell 1, some interpolated modes away from Γ are imaginary, and are left out."]}}, "minimum_thermal_conductivity": {"method": "Cahill and Pohl's formula, for comparison, with the speeds of sound from Voigt's averages of VASP's r²SCAN+rVV10 elastic constants. For those a learned potential proposed how the ions follow a strain.", "known_error": "For about 75 oxides and nitrides, the value at 300 K was a median 1.0 times the measured one, and 0.7 to 1.6 for eight in ten. Such cells' Young's moduli average about a fifth under the measured ones, so the speeds are probably a tenth low.", "longitudinal_and_transverse_speeds_km_per_s": [5.67, 3.41], "at_300_k_w_per_m_k": 1.0, "at_high_temperature_w_per_m_k": 1.2}, "thermodynamics": {"method": "Our harmonic sums over the same r²SCAN+rVV10 modes of our DFT code, at constant volume.", "known_error": "They weren't checked against measurements. They leave out anharmonicity, expansion, the glass transition and the configurational entropy.", "heat_capacity_j_per_g_k": {"100 K": 0.266, "150 K": 0.415, "200 K": 0.541, "250 K": 0.647, "300 K": 0.736, "400 K": 0.872, "500 K": 0.967, "600 K": 1.03}, "vibrational_entropy_at_300_k_j_per_k_and_mole_of_atoms": 14.3, "zero_point_energy_mev_per_atom": 104.0}, "vibrations": {"method": "Our sums over the same harmonic r²SCAN+rVV10 modes and Allen–Feldman diffusivities of our DFT code, with the cells pooled. A participation ratio is 1 where all atoms share a mode's energy equally.", "known_error": "They weren't checked against measurements. In four cells of various glasses, VASP's wavenumbers agreed within about 5 cm⁻¹ (root mean square). So small a cell describes the lowest band poorly, and overstates a localised mode's participation ratio.", "columns": ["per cent of the modes", "their mean diffusivity in mm²/s", "per cent of the conductivity at 300 K", "their mean participation ratio at Γ", "per cent of the infrared intensity at Γ, by the Born charges of every cell"], "by_wavenumber_per_cm": {"0 to 100": [6.5, 0.904, 18.7, 0.49, 0.1], "100 to 200": [11.5, 0.765, 27.1, 0.5, 0.3], "200 to 300": [11.4, 0.635, 20.7, 0.48, 1.1], "300 to 400": [12.9, 0.448, 14.8, 0.47, 4.2], "400 to 500": [11.9, 0.306, 8.1, 0.44, 11.4], "500 to 600": [6.1, 0.281, 3.2, 0.39, 3.8], "600 to 700": [5.2, 0.341, 2.7, 0.36, 3.3], "700 to 800": [7.0, 0.275, 2.3, 0.3, 4.8], "800 to 900": [5.2, 0.132, 0.7, 0.19, 3.6], "900 to 1000": [2.4, 0.071, 0.1, 0.09, 10.2], "1000 to 1100": [7.3, 0.173, 0.7, 0.19, 33.9], "1100 to 1200": [7.7, 0.253, 0.8, 0.24, 17.0], "1200 to 1300": [3.7, 0.229, 0.3, 0.13, 4.9], "1300 to 1400": [1.1, 0.04, 0.0, 0.03, 1.5]}}, "dielectric_response": {"method": "Perturbation theory in r²SCAN+rVV10 by our DFT code, on a shifted 2×2×2 mesh, with the ions' part from the harmonic modes at Γ. One soft mode can dominate that part in a cell, so these are medians over every cell.", "known_error": "These weren't themselves checked against measurements. In 356 oxide cells both constants were a median 2% above those of a method in VASP, whose static constant erred by about 25% against measured oxides. That one was 1.6 to 1.8 times too high for five of nine films with much La or Zr, and only 0.4 to 0.6 of the four highest measured constants, those of Nb₂O₅, SrTa₂O₆, LaLuO₃ and a bismuth borate.", "electronic_dielectric_constant": 2.2, "static_dielectric_constant": 4.24, "mean_born_charges_e": {"Al": 2.73, "O": -1.59, "P": 3.46, "Si": 3.28}}, "run_times": ["r²SCAN+rVV10 relaxation, perturbation theory with a field and Allen–Feldman sums in our DFT code, 6 runs (97 to 101 atoms): 383 to 445 s each on 16 vCPUs (AMD EPYC)."]}